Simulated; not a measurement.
{"formula": "Sr2Pd3AgZn4", "space_group": "P-4m2", "property": "orbital make-up of the electronic states", "method": {"name": "r²SCAN, with Löwdin's projections of the states", "program": "our DFT code", "known_error": "In our tests on 61 crystals, our DFT code and VASP agreed within 0.05 eV on a centre and 1 point on a share nine times in ten, but another choice of orbitals often changes a share by 10 to 60% of itself, and typically moves a centre by 0.1 eV, or by 0.3 for an early metal's d and 0.7 for a metal's p."}, "notes": ["Our DFT code projects the states on free atoms' orbitals, made orthogonal by Löwdin's method, and our own script averages over energy, so counts and shares are approximate.", "A shell's centre is the mean energy of the middle 80% of its filled states, over all its element's atoms, and its marks are the means around their 10% and 90% points. Its count includes its share of the bonds, so a formally empty shell has one too.", "In our tests against measurement (in arXiv:1505.05245 and arXiv:2007.11150), r²SCAN put the d states of Zn and Cd 1.6 to 3.2 eV too high.", "Energies are from the Fermi level, and states are counted down to −12 eV, or −17 for Zn 3d. A shell may have gaps between its marks, so its centre is a mean and needn't be a level. Weight in a distant band can pull a mark far out, and the centre too.", "Densities of states are of both spins, and are converged to about 5%, except beside narrow peaks and in dips. Those at the Fermi level are averaged over about 0.1 eV, so beside a steep edge they take in its tail.", "The empty d shell of Sr is projected on for the shares, and not for the counts.", "The d shell of Sr is wide enough to take in part of the neighbours' states, so its weight at the Fermi level can be too high."], "caution": "Some of these results are doubtful; see the notes after them.", "values": {"filled_shells": {"Pd 4d": {"electrons_per_atom": 9.7, "centre_eV": -3.04, "lower_mark_eV": -4.4, "upper_mark_eV": -2.2}, "Ag 4d": {"electrons_per_atom": 9.9, "centre_eV": -5.3, "lower_mark_eV": -6.4, "upper_mark_eV": -4.2}, "Zn 3d": {"electrons_per_atom": 10.0, "centre_eV": -7.4, "lower_mark_eV": -7.6, "upper_mark_eV": -7.1}}, "states_at_the_fermi_level_per_eV_per_atom": 0.38, "mean_states_per_eV_per_atom_in_ranges_from_the_fermi_level": {"−1.5 to 0 eV": 0.32, "−0.3 to 0 eV": 0.33, "0 to 0.3 eV": 0.4, "0 to 1.5 eV": 0.49}, "shares_at_the_fermi_level_percent": {"Sr 4d": 26, "Pd 4d": 12, "Ag 4d": 1, "Zn 3d": 1, "the rest": 60}, "states_at_the_fermi_level_per_eV_per_atom_of_its_element": {"Sr 4d": 0.48, "Pd 4d": 0.15, "Ag 4d": 0.043, "Zn 3d": 0.007}}, "structure": {"cell": {"a": 4.428, "c": 10.264}, "sites": [["Sr", "2g", 0, 0.5, 0.2518], ["Pd", "1a", 0, 0, 0], ["Pd", "2g", 0, 0.5, 0.6225], ["Ag", "1b", 0.5, 0.5, 0], ["Zn", "1c", 0.5, 0.5, 0.5], ["Zn", "1d", 0, 0, 0.5], ["Zn", "2g", 0, 0.5, 0.8685]], "relaxed_in": "r²SCAN", "starting_structure": "a calculated one from the Alexandria database"}, "ground_state": {"method": "r²SCAN", "program": "our DFT code", "energy_above_hull_meV_per_atom": 36, "magnetic_order": "none"}, "notes_on_the_results": {"notes": ["Within 1.5 eV of the Fermi level the density of states, per eV and atom and averaged over about 0.1 eV, is highest (0.56) at +0.75 eV. Within 1.5 eV of the Fermi level it is lowest (0.25) at −1.10 eV.", "The rest of the states lies in shells that aren't named, such as most elements' outer s, or in no orbital, as between the atoms. At the Fermi level it is so large that the named shells are a poor description. Most metals' empty p shells aren't projected on, so their neighbours' counts and shares take in part of that weight."]}, "run_times": {"this_property": ["Our DFT code, r²SCAN single point with density of states, 2 runs (10 atoms, 256 k-points, 1,575-point k-mesh for the density of states): 32 to 40 s each on 16 vCPUs (AMD EPYC).", "Of these, the runs added for the analysis of the shells (methods run: r²SCAN) used 11 vCPU-minutes.", "Of these, the runs added for the analysis of the Fermi level (methods run: r²SCAN) used 8.5 vCPU-minutes.", "A calculation may also rest on runs that weren't added for it."]}}